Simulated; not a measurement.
{"formula": "Ba2Ag3ZnAl4", "space_group": "P-4m2", "property": "Bader charges", "method": {"name": "r²SCAN, with Bader's analysis of the density", "program": "our DFT code", "known_error": "In our tests on over 100 crystals, our DFT code's and VASP's mean charges of an element differed by 0.01 e in the median, and by about 0.3 e at most, in perchlorates, where our DFT code's match a calculation with all the electrons."}, "notes": ["Sites are numbered by element in the order of the structure's list, and are given only where an element's atoms differ by 0.05 e or more.", "A Bader charge is not an oxidation state: in a salt it's usually smaller, and in an alloy it also counts how the atoms share the space.", "Our own script averages the atoms' charges, and gives any maximum of the density on a bond between two like atoms of a non-metal or metalloid to those atoms.", "Electrons between the atoms, as in an electride, count as an atom's unless the density has a maximum there."], "structure": {"cell": {"a": 4.603, "c": 11.08}, "sites": [["Ba", "2g", 0, 0.5, 0.2469], ["Ag", "1a", 0, 0, 0], ["Ag", "2g", 0, 0.5, 0.6269], ["Zn", "1b", 0.5, 0.5, 0], ["Al", "1c", 0.5, 0.5, 0.5], ["Al", "1d", 0, 0, 0.5], ["Al", "2g", 0, 0.5, 0.8802]], "relaxed_in": "r²SCAN", "starting_structure": "a calculated one from the Alexandria database"}, "values": {"mean_charges_e": {"Ba": 1.23, "Ag": -1.42, "Zn": -0.7, "Al": 0.63}, "charges_of_unlike_sites_e": {"Ag1": -1.19, "Ag2": -1.54, "Al1": 0.75, "Al2": 0.74, "Al3": 0.5}, "mean_basin_volumes_Å3": {"Ba": 26.6, "Ag": 29.6, "Zn": 22.9, "Al": 17.4}}, "ground_state": {"method": "r²SCAN", "program": "our DFT code", "energy_above_hull_meV_per_atom": 86, "magnetic_order": "none"}, "run_times": {"this_property": ["Our DFT code, r²SCAN single point with Bader charges (10 atoms, 384 k-points): 41 s on 4 vCPUs (Intel Xeon)."]}}